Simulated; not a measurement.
{"formula": "Mn2GeTe2F2", "space_group": "P-4m2", "property": "infrared spectrum", "method": {"name": "r²SCAN, from the harmonic vibrations at Γ and the Born charges, with those charges from Berry phases, and with the electronic permittivity in PBEsol+U (U = 3.9 eV on Mn)", "program": "dft", "known_error": "In our tests of r²SCAN on 200 measured infrared and Raman lines of 41 crystals, half of the frequencies were within 1.6% and nine in ten within 7%, soft ones worst, but no intensity was compared with a measurement; none of those tests was on a magnet."}, "notes": ["By symmetry, the optical modes are 2A1, seen in Raman spectra alone; and 4B2 + 6E, seen in both Raman and infrared spectra.", "Only a few kinds of bond are examined in naming a mode's motion, so it may also stretch others.", "The lines are at their harmonic, transverse frequencies, and a negative one is imaginary. Stability away from Γ wasn't calculated. Intensities are areas, averaged over directions and for a mole of the formula as it's written. A relative one has the largest as 100, and is null where symmetry forbids the line. Brackets give the direction of the field that is absorbed. Only the main shares of the kinetic energy are given.", "The values leave out spin–orbit coupling.", "The remaining notes are on the crystal's structure and ground state.", "With spin–orbit coupling a gap in r²SCAN is usually too narrow, so it needn't be nearer the real one than the gap without.", "r²SCAN can choose the wrong magnetic order, or give one to a crystal that really has none."], "caution": "Some of these results are doubtful; see the notes after them.", "values": {"infrared_active_lines": 10, "strongest_line_cm-1": null, "as_calculated_for_the_unstable_structure": {"strongest_line_cm-1": 273, "its_intensity_km_per_mol": 1004, "total_intensity_km_per_mol": 3250, "highest_polar_longitudinal_frequency_cm-1": 353, "lines": [{"frequency_cm-1": -34, "symmetry": "E (⊥ c)", "relative_intensity": 8, "raman_active": true, "kinetic_energy": "Te 85%"}, {"frequency_cm-1": 45, "symmetry": "E (⊥ c)", "relative_intensity": 17, "raman_active": true, "kinetic_energy": "Mn 47%, Te 33%, F 16%"}, {"frequency_cm-1": 84, "symmetry": "B2 (∥ c)", "relative_intensity": 69, "raman_active": true, "kinetic_energy": "Mn 62%, Te 34%"}, {"frequency_cm-1": 100, "symmetry": "E (⊥ c)", "relative_intensity": 1, "raman_active": true, "kinetic_energy": "Mn 98%"}, {"frequency_cm-1": 118, "symmetry": "A1", "relative_intensity": null, "raman_active": true, "kinetic_energy": "Te 99%"}, {"frequency_cm-1": 143, "symmetry": "E (⊥ c)", "relative_intensity": 7, "raman_active": true, "kinetic_energy": "Ge 70%, Te 27%"}, {"frequency_cm-1": 154, "symmetry": "E (⊥ c)", "relative_intensity": 95, "raman_active": true, "kinetic_energy": "F 72%, Mn 26%", "motion": "stretches Mn–F"}, {"frequency_cm-1": 162, "symmetry": "B2 (∥ c)", "relative_intensity": 26, "raman_active": true, "kinetic_energy": "Ge 69%, F 23%"}, {"frequency_cm-1": 194, "symmetry": "A1", "relative_intensity": null, "raman_active": true, "kinetic_energy": "Mn 99%"}, {"frequency_cm-1": 195, "symmetry": "B2 (∥ c)", "relative_intensity": 0, "raman_active": true, "kinetic_energy": "F 97%", "motion": "stretches Mn–F"}, {"frequency_cm-1": 273, "symmetry": "B2 (∥ c)", "relative_intensity": 100, "raman_active": true, "kinetic_energy": "F 71%", "motion": "stretches Mn–F"}, {"frequency_cm-1": 290, "symmetry": "E (⊥ c)", "relative_intensity": 0, "raman_active": true, "kinetic_energy": "F 99%", "motion": "stretches Mn–F"}]}}, "structure": {"cell": {"a": 3.82, "c": 9.707}, "sites": [["Mn", "2g", 0, 0.5, 0.3731], ["Ge", "1a", 0, 0, 0], ["Te", "2g", 0, 0.5, 0.7846], ["F", "1c", 0.5, 0.5, 0.5], ["F", "1d", 0, 0, 0.5]], "relaxed_in": "r²SCAN", "starting_structure": "a calculated one from the Open Quantum Materials Database"}, "ground_state": {"method": "r²SCAN", "program": "dft", "energy_above_hull_meV_per_atom": 260, "magnetic_order": "antiferromagnetic"}, "notes_on_the_results": {"notes": ["Those differ slightly, which adds to the error of any difference between the runs, and can by itself fail a check.", "HSE06 gave no electronic permittivity. The response to a field didn't converge with the k-points of our usual mesh, and no finer one was run. So PBEsol stood in for HSE06, with a U of 3.9 eV on Mn. In our tests PBEsol+U's value was 8 to 34% above HSE06's in seven magnets, and 81% in one with a narrow gap, so it doesn't compare well with another crystal's in HSE06.", "The second strongest line, at 154 cm⁻¹, is 95% as strong as the strongest, so a small error could make them change places. No line or strength counts as a value, since the structure is unstable.", "The Born charges, as means over directions and each element's atoms, are 3.42 for Mn, 1.40 for Ge, −2.05 for Te and −2.07 for F. A line's dipole needn't follow from the mean Born charges, since their principal values run from 2.80 to 4.14 for Mn, from 1.11 to 1.96 for Ge, from −3.49 to −1.05 for Te and from −3.61 to −1.14 for F.", "An imaginary frequency means that in r²SCAN the crystal would distort along that vibration. Moving the atoms along the vibration at 34i cm⁻¹ would lower the space group to Pm or C2, or further, depending on how its components are combined.", "The remaining notes are on the crystal's structure and ground state.", "The ground state's band edges weren't searched for again with spin–orbit coupling, so its gap with that may be too wide.", "Without a U, the gap in r²SCAN of a compound with moments on an open d shell can be several times too narrow."]}, "run_times": {"this_property": ["r²SCAN finite-difference Γ-point phonons with their ground state (28 atoms, 64 k-points, spin-polarised): 19 min on 16 vCPUs (Intel Xeon).", "r²SCAN single point with Berry-phase polarisation, 17 runs (28 atoms, 100 k-points, spin-polarised): 24 s to 4.9 min each on 16 vCPUs, summing to 43 min.", "HSE06 single point (28 atoms, 3×3×3 k-mesh, spin-polarised): 2.5 min on 16 vCPUs (Intel Xeon).", "HSE06 DFPT permittivity and Born charges with their ground state (28 atoms, 3×3×3 k-mesh, spin-polarised): 66 min on 32 vCPUs (Intel Xeon).", "PBEsol+U single point, 3 runs (28 atoms, spin-polarised): from 29 s (64 k-points) to 33 s (3×3×3 k-mesh) on 4 vCPUs (Intel Xeon), summing to 92 s.", "PBEsol+U search for the lowest filling of the orbitals (28 atoms, 4 k-points, spin-polarised, light settings): 57 s on 4 vCPUs (Intel Xeon).", "PBEsol+U single point with band energies, 5 runs (28 atoms, 64 k-points, spin-polarised): from 32 s (bands at 5 k-points) to 71 s (bands at 43 k-points) on 16 vCPUs, summing to 4.1 min.", "PBEsol+U DFPT permittivity and Born charges with their ground state (28 atoms, 64 k-points, 288-point k-mesh for the field's response in a reduced basis, spin-polarised): 28 min on 32 vCPUs (Intel Xeon).", "r²SCAN finite-difference Γ-point phonons with their ground state (28 atoms, 256 k-points, spin-polarised): 6.2 h on 16 vCPUs (Intel Xeon).", "Together these used 167 vCPU-hours."]}}